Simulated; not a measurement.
{"formula": "Co(AsF6)2", "space_group": "P-1", "property": "effective masses", "method": {"name": "r²SCAN+U+rVV10 without spin–orbit coupling or phonons, as the bare bands' conductivity masses, averaged over each edge's carriers at 300 K", "program": "The DFT code and BoltzTraP2 26.3.1"}, "notes": ["A carrier's mass is the harmonic mean over directions.", "The distance to the next band is the least at one k-point, among the states within 0.1 eV of the edge.", "The moments are held in their order, which a real crystal may have lost at 300 K. Another order, even of nearly the same energy, can halve or double a heavy mass.", "Values are capped at 50 mₑ. A heavier mass is only rough, and the interpolation's noise can make it far too light.", "These masses can depend strongly on the U, and with the same U two codes differed by a quarter in one of our tests. Real carriers in such a crystal may hop as small polarons, which are left out.", "The remaining notes are on the crystal's structure and ground state.", "In our tests on five chlorides and bromides, the gap in r²SCAN with a U was up to 1.5 eV too narrow. We have tested no fluoride, whose gap may be several eV too narrow.", "r²SCAN+U+rVV10 can choose the wrong magnetic order, or give one to a crystal that really has none."], "caution": "Some of these results are doubtful; see the notes after them.", "values": {"electron_mass_mₑ": "over 50", "electron_masses_by_direction_mₑ": {"at 15° from the normal to the ac plane": "over 50", "along a": "over 50", "at 3° from the normal to the ab plane": "over 50"}, "electron_mass_within_layers_mₑ": "over 50", "electron_density_of_states_mass_mₑ": 22, "effective_density_of_conduction_states_at_300_K_per_cm3": 2.6e+21, "distance_to_the_next_conduction_band_of_its_spin_eV": 0.3, "hole_mass_mₑ": 50, "hole_masses_by_direction_mₑ": {"along a": 17, "at 16° from the normal to the ac plane": "over 50", "normal to the ab plane": "over 50"}, "hole_mass_within_layers_mₑ": 33, "hole_density_of_states_mass_mₑ": 24, "effective_density_of_valence_states_at_300_K_per_cm3": 3e+21, "distance_to_the_next_valence_band_of_its_spin_eV": 0.0}, "structure": {"cell": {"a": 4.825, "b": 5.192, "c": 8.333, "alpha": 74.59, "beta": 89.95, "gamma": 62.34}, "sites": [["Co", "1a", 0, 0, 0], ["As", "2i", 0.2591, 0.5064, 0.7382], ["F", "2i", 0.0196, 0.2719, 0.4316], ["F", "2i", 0.0031, 0.7215, 0.866], ["F", "2i", 0.0756, 0.2699, 0.7962], ["F", "2i", 0.4358, 0.7282, 0.7141], ["F", "2i", 0.4789, 0.7344, 0.0645], ["F", "2i", 0.4843, 0.7369, 0.3586]], "relaxed_in": "r²SCAN+U+rVV10 (U = 2.3 eV on Co)", "starting_structure": "a guess, made by putting other elements into another crystal's structure, and relaxing or resizing it with learned potentials"}, "ground_state": {"method": "r²SCAN+U+rVV10", "program": "dft", "energy_above_hull_meV_per_atom": 0, "magnetic_order": "antiferromagnetic"}, "notes_on_the_results": {"notes": ["Electrons: 250 mₑ at 15° from the normal to the ac plane, 650 along a and 1400 at 3° from the normal to the ab plane, with a harmonic mean of 470. Within the layers the mass runs from 250 mₑ at 17° from the normal to the ac plane to 650 along a, with a harmonic mean of 360. Their density-of-states mass, with all bands and valleys, is 22.2 mₑ. At the edge's own wavevector, the next band of its spin lies 0.30 eV higher. Among the states within 0.1 eV of the edge, that vertical distance is no smaller.", "Holes: 16.9 mₑ along a, 1000 at 16° from the normal to the ac plane and 5000 normal to the ab plane, with a harmonic mean of 49.7. Within the layers the mass runs from 16.9 mₑ along a to 1000 at 17° from the normal to the ac plane, with a harmonic mean of 33.2, or 25.2 with the heavier counted as 50. Their density-of-states mass, with all bands and valleys, is 24.4 mₑ. At the edge's own wavevector, the next band of its spin lies 0.07 eV lower. Among the states within 0.1 eV of the edge, that vertical distance falls to zero.", "The magnetic cell is twice as large as the crystal's primitive cell. That folds the bands, so the next band can be the same one, brought from another wavevector.", "The interpolation failed our checks on a uniform k-mesh of 160 points, so these masses are from one of 432, with any finer points near the band edges."], "on_the_method": {"known_error": "We have no test on magnets or on bands as narrow as its electrons' and holes', whose masses depend strongly on the functional and the U, and whose real carriers often hop as small polarons."}}, "run_times": {"this_property": ["r²SCAN+U+rVV10 single point with band energies, 10 runs (30 atoms, 128 k-points, spin-polarised): from 34 s (bands at 52 k-points) to 1.9 min (bands at 320 k-points) on 16 vCPUs (AMD EPYC), summing to 13 min.", "BoltzTraP2, band interpolation and Boltzmann transport, 2 runs (30 atoms, 8 bands): 3 s (102 irreducible k-points) and 6 s (694 irreducible k-points) on 4 vCPUs (AMD EPYC).", "Together these used 3.4 vCPU-hours."]}}